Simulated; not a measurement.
{"formula": "Cu2ZrGe", "space_group": "Cmcm", "property": "electric field gradients and quadrupole couplings", "method": {"name": "r²SCAN", "program": "dft", "known_error": "In our tests on 74 crystals, 83 quadrupole couplings of various elements lay typically 10% from the measured ones, and within 25% four times in five, though small ones can be far off."}, "notes": ["The gradients are for atoms at rest. Vzz is the tensor's principal value of largest size. A coupling is the size of eQVzz/h, for the isotope's tabulated quadrupole moment Q (Stone, IAEA, INDC(NDS)-0833, 2021)."], "caution": "Some of these results are doubtful; see the notes after them.", "values": {"sites": {"Cu": {"Vzz_1e21_V_per_m2": 1.32, "asymmetry": 0.96, "Vzz_axis": "along a", "isotope": "63Cu", "quadrupole_coupling_size_MHz": 7.01, "highest_NQR_line_MHz": 4.01}, "Zr": {"Vzz_1e21_V_per_m2": 2.64, "asymmetry": 0.75, "isotope": "91Zr", "quadrupole_coupling_size_MHz": 11.2, "highest_NQR_line_MHz": 3.09}, "Ge": {"Vzz_1e21_V_per_m2": 9.09, "asymmetry": 0.48, "isotope": "73Ge", "quadrupole_coupling_size_MHz": 43.1, "highest_NQR_line_MHz": 7.04}}}, "structure": {"cell": {"a": 3.997, "b": 9.572, "c": 6.314}, "sites": [["Cu", "8f", 0, 0.1229, 0.0547], ["Zr", "4c", 0, 0.4161, 0.25], ["Ge", "4c", 0, 0.705, 0.25]], "relaxed_in": "r²SCAN", "starting_structure": "a calculated one from the Alexandria database"}, "ground_state": {"method": "r²SCAN", "program": "dft", "energy_above_hull_meV_per_atom": 98, "magnetic_order": "none"}, "notes_on_the_results": {"notes": ["By Löwdin's projections, Cu's d orbitals hold 9.69 electrons, and dxy + dx²−y² − (dxz + dyz)/2 − dz² is +0.02, with z along the axis of Vzz. These counts move charge from anions to cations, so they compare only between sites with like neighbours, and to about 0.03 electron. A positive imbalance makes Vzz more positive, but uneven p orbitals, which aren't counted, often outweigh it.", "At Zr and Ge, a coarser mesh of k-points may change the gradient by up to a quarter, or by 0.04 × 10²¹ V/m² where it is small.", "Where the asymmetry is near 1, Vzz's sign and axis say little."]}, "run_times": {"this_property": ["r²SCAN single point with electric field gradients, 2 runs (8 atoms): 8 s (1,470 k-points) and 16 s (3,240 k-points) on 16 vCPUs (AMD EPYC).", "r²SCAN single point (8 atoms, 800 k-points): 64 s on 4 vCPUs (Intel Xeon).", "Together these used 11 vCPU-minutes."]}}